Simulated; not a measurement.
{"formula": "CoNi9Ga2", "space_group": "P4/mmm", "property": "relaxed structure and formation energy", "method": {"name": "r²SCAN", "program": "dft", "known_error": "On magnetic metals in our tests, it missed measured formation enthalpies by 0.08 eV per atom and volumes by 2% on average. Its competing phases and elements may have used any of our builds. Put on one zero, their energies agreed within 0.13 meV per atom in nine of ten, but about one magnetic run in fifty ended in another state."}, "notes": ["A learned potential took the relaxation's first steps, and DFT finished it. No distortion of lower symmetry was looked for, except any that an order of spins or orbitals brings, so the crystal may be unstable against one.", "The hull is built from a list of measured and predicted phases of these elements, in the same method. Most of those were relaxed by a learned potential and then loosely by DFT, which in a few left the potential's cell as it was.", "In our tests the cohesive energies of 22 transition metals missed by 0.4 eV per atom on average, and a compound carries its elements' errors in proportion.", "The states at the Fermi level are averaged over about 0.1 eV.", "A label such as Ni1 counts that element's sites, in the structure's order.", "The formation energy is relative to ferromagnetic fcc Co (lower in r²SCAN than its usual form), ferromagnetic fcc Ni and α-Ga.", "Our list of phases has no other structure of this formula, so none was compared.", "r²SCAN puts the magnetic metals Cr, Fe and Co too low in energy beside many of their compounds, so one that has been made can seem unstable, most of all where that element is among its competing phases. In our tests, the formation energies of CoSb, Co₂P, Zr₂Co, HfCo₂, FeGe, FeSi and Cr₃Si lay about 0.1 to 0.2 eV per atom above measured ones, but those of Pt's alloys with Cr or Fe (CrPt₃, FePt, FePt₃ and Fe₃Pt) lay about as far below.", "r²SCAN can give a metal moments that are too large, or that the real one lacks, and can choose the wrong order."], "structure": {"cell": {"a": 3.518, "c": 10.597}, "sites": [["Co", "1a", 0, 0, 0], ["Ni", "1c", 0.5, 0.5, 0], ["Ni", "2e", 0, 0.5, 0.5], ["Ni", "2h", 0.5, 0.5, 0.3317], ["Ni", "4i", 0, 0.5, 0.1623], ["Ga", "2g", 0, 0, 0.3328]], "relaxed_in": "r²SCAN", "before_relaxation": {"source": "a calculated one from the Alexandria database", "space_group": "P4/mmm", "cell": {"a": 3.567, "c": 10.657}, "sites": [["Co", "1a", 0, 0, 0], ["Ni", "1c", 0.5, 0.5, 0], ["Ni", "2e", 0, 0.5, 0.5], ["Ni", "2h", 0.5, 0.5, 0.3311], ["Ni", "4i", 0, 0.5, 0.1608], ["Ga", "2g", 0, 0, 0.3325]]}}, "values": {"formation_energy_eV_per_atom": -0.185, "energy_above_hull_meV_per_atom": 5, "cohesive_energy_eV_per_atom": 4.54, "band_gap_eV": 0.0, "states_at_fermi_level_per_eV_per_atom": 0.61, "unenhanced_sommerfeld_coefficient_mJ_per_K2_per_mol_of_atoms": 1.43, "density_g_per_cm3": 9.2, "volume_Å3_per_atom": 10.93, "magnetic_order": "ferromagnetic", "kind_of_order_is_decided_in_this_method": true, "net_moment_μB_per_formula_unit": 6.39, "dimensions_of_bonding": 3, "is_polar": false, "nearest_neighbours_Å": {"Co–Ni": 2.46, "Ni–Ni": 2.46, "Ni–Ga": 2.49}, "neighbours": {"Co": "12 Ni (8 at 2.46 and 4 at 2.49 Å) [cuboctahedron]", "Ni1": "8 Ni at 2.46 Å and 4 Co at 2.49 Å [cuboctahedron]", "Ni2": "8 Ni (4 at 2.49 and 4 at 2.51 Å) and 4 Ga at 2.50 Å [cuboctahedron]", "Ni3": "4 Ga at 2.49 Å and 8 Ni at 2.51 Å [cuboctahedron]", "Ni4": "2 Co at 2.46 Å, 8 Ni (2 at 2.46, 4 at 2.49 and 2 at 2.51 Å) and 2 Ga at 2.52 Å [cuboctahedron]", "Ga": "12 Ni (4 at 2.49, 4 at 2.50 and 4 at 2.52 Å) [cuboctahedron]"}, "shortest_distances_of_other_pairs_Å": {"Co–Co": 3.52, "Ga–Ga": 3.52, "Co–Ga": 3.53}, "lowest_mixture_of_other_formulas": [{"formula": "Ni3Ga", "space_group": "Pm-3m", "share_of_atoms": 0.667, "formation_energy_eV_per_atom": -0.278, "structure_is_from": "the Materials Project"}, {"formula": "CoNi8", "space_group": "I4/mmm", "share_of_atoms": 0.214, "formation_energy_eV_per_atom": -0.007, "structure_is_from": "Alexandria"}, {"formula": "CoNi", "space_group": "Pmma", "share_of_atoms": 0.119, "formation_energy_eV_per_atom": -0.024, "structure_is_from": "our own calculations"}], "energy_above_that_mixture_meV_per_atom": 5}, "notes_on_the_results": {"notes": ["The relaxed crystal is itself among the listed phases, one from Alexandria."]}, "run_times": {"relaxation_and_ground_state": ["The learned potential PET-OMat, first guess at the structure, which DFT may not use (12 atoms): 13 s on 4 vCPUs (AMD EPYC).", "r²SCAN single point, 7 runs (12 atoms): from 9 s (324 k-points, light settings) to 36 s (324 k-points, spin-polarised, light settings) on 4 vCPUs (AMD EPYC), summing to 2.5 min.", "r²SCAN single point, 7 runs (spin-polarised): from 16 s (24 atoms, 162 k-points, light settings) to 63 s (48 atoms, 100 k-points, light settings) on 16 vCPUs (AMD EPYC), summing to 4.2 min.", "r²SCAN relaxation, 2 runs (spin-polarised): 15 s (12 atoms, 288 k-points, 5 steps) and 57 s (24 atoms, 144 k-points, 4 steps) on 16 vCPUs.", "r²SCAN single point, 5 runs (spin-polarised, light settings): from 49 s (24 atoms, 192 k-points) to 4.0 min (48 atoms, 81 k-points) on 16 vCPUs (AMD EPYC), summing to 8.4 min.", "r²SCAN single point with band energies (12 atoms, 726 k-points, bands at 164 k-points, spin-polarised): 32 s on 16 vCPUs (AMD EPYC).", "Together these used 4.0 vCPU-hours."]}}